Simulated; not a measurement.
{"material": "amorphous SiO₂/largely crystalline HfO₂ with an oxide layer of Cs", "family": "dipole layers between amorphous silica and largely crystalline hafnia", "design": {"dopant": "Cs", "codopant": null, "share": 50}, "added_cations_1e14_per_cm2": {"Cs": 7.26}, "method": "Learned potentials made this structure. NEP89 quenched the two films, and PET-MAD relaxed them, and then, with every mass set to 25 u, melted the middle of the stack at 5000 K, held it at 3200 K for 4.5 ps, cooled it to 1400 K in 9 ps and then to 100 K, and relaxed it. r²SCAN at 500 eV (PAW, Γ point, dipole correction) then relaxed it for up to 12 steps, towards 0.12 eV/Å. Atoms tagged 0 stayed where the potentials put them, and those tagged 2 moved as one body. The undoped stacks' and crystalline oxides' values were calculated beforehand in the DFT code, with the same PAW files. A threshold shift is the vacuum step of a blank, which is the same stack with a layer of HfO₂, less this stack's.", "check_against_measurements": "This method missed its check: for six elements, differences between mean shifts were 0.32 V off, where 0.25 was allowed and predicting no change gives 0.44. That supports a large change's direction, and not its size. The other quantities are unchecked. No measured shift was compared for Cs.", "limits": "There is no silicon channel, gate metal or fixed charge, and the layer was put at the interface by hand. The potentials have no explicit long-range electrostatics. PET-MAD's energies favour large dipoles more than r²SCAN's do, so it probably exaggerates differences between layers. The slab's free faces can set its gap. The melt's height is fixed by an assumed volume for each oxide, which the added thickness mostly repeats.", "note": "This is one small glass. Its step scatters from glass to glass by 0.6 to 1.2 V, depending on the layer, so only the mean of many is a prediction. A state's shares are as the DFT code divides it among the atoms, and another division would give other shares.", "zero_of_the_shifts": "The blank only adds HfO₂ to HfO₂, which should shift nothing, yet its vacuum step lies 0.26 ± 0.05 V from that of the stack with no layer, for an unknown cause. So the zero of these shifts is unsure by about that much, and those from the blank were mostly more negative than the measured ones.", "threshold_shift_of_all_cells_V": {"mean": -2.41, "standard_error": 0.131, "cells": 118, "mean_from_the_stack_with_no_layer": -2.133}, "r2SCAN": {"vacuum_step_hafnia_less_silica_eV": -0.092, "slab_gap_eV": 3.323, "highest_filled_state_shares": {"O": 0.92, "Si": 0.0, "Hf": 0.04, "Cs": 0.03}, "lowest_empty_state_shares": {"O": 0.51, "Si": 0.15, "Hf": 0.01, "Cs": 0.33}, "threshold_shift_V": -1.138, "largest_force_left_eV_per_angstrom": 0.436, "dopants": {"Cs": {"effective_coordination_number": 4.28, "oxygen_bond_angstrom": 2.991, "share_of_its_oxygens_on_Si": 0.3, "share_of_its_oxygens_on_Hf": 0.7}}, "Si_O_Si_bridges": 47, "oxygens_on_one_Si": 2, "O_O_bonds": 0}, "structure_from_the_learned_potentials": {"cell_angstrom": [10.5, 10.5, 31.0], "elements": "O Si O O Si Si O O O O O Si O Si O Si O O Si O O O O Si Si O Si O Si O Si O O O Si Si O O Si O O O Si O Si O Si Si Si O O O Si Si O O O Si O O O O O O O Si O O O O O O O O O Hf Hf O O O O O O O O Hf O O O O O O O Hf O O O O O O Hf Hf O O O O Hf O Hf Hf O O O Hf Hf O O O O Hf O O O Hf O Hf O O O Hf Hf Hf O Hf O Hf O Hf Hf Hf Hf O O Hf O Cs Cs Cs O Cs Cs O Cs O Cs Cs", "tags": "100000110010011000101101101111001010101110010001001100001110001000001010212211122222122112221212211112211111122111121221112122222222221111221111111111111111", "positions_angstrom": [[8.378, 9.333, 9.873], [5.124, 1.172, 6.464], [5.323, 3.706, 8.802], [8.865, 1.651, 6.167], [7.66, 2.62, 6.686], [10.136, 1.412, 7.137], [7.888, 1.148, 12.471], [3.603, 0.357, 10.759], [8.237, 4.099, 6.433], [4.528, 6.225, 8.808], [0.126, 7.785, 12.621], [8.641, 9.618, 8.294], [7.549, 8.554, 5.442], [3.627, 0.975, 12.305], [3.267, 2.586, 12.114], [0.167, 6.698, 8.828], [8.772, 8.165, 7.592], [3.753, 8.69, 9.269], [2.8, 9.95, 9.678], [9.89, 0.076, 8.015], [9.838, 4.076, 10.464], [5.237, 1.095, 12.757], [0.75, 8.021, 8.032], [9.186, 6.965, 13.012], [0.197, 8.718, 11.263], [2.434, 0.303, 8.328], [7.334, 8.505, 10.829], [8.093, 7.521, 11.847], [2.363, 3.48, 11.134], [3.281, 4.417, 10.209], [5.025, 7.752, 8.852], [9.002, 6.321, 5.623], [6.258, 1.695, 10.48], [10.246, 2.674, 8.165], [9.408, 1.15, 11.879], [6.013, 2.256, 8.999], [10.032, 10.137, 11.906], [3.163, 4.462, 7.404], [10.357, 2.715, 9.739], [1.375, 4.372, 12.112], [6.466, 9.648, 11.595], [3.552, 1.296, 6.084], [1.809, 5.321, 7.102], [2.825, 0.196, 13.37], [9.44, 5.14, 6.652], [1.423, 5.681, 8.655], [2.34, 0.419, 6.718], [10.253, 4.112, 12.045], [8.935, 7.883, 5.983], [7.305, 10.165, 7.569], [1.567, 9.282, 10.563], [10.028, 2.537, 12.619], [4.047, 4.688, 8.796], [1.264, 8.144, 6.482], [5.156, 1.198, 8.102], [0.493, 4.634, 6.382], [6.219, 7.736, 9.951], [6.466, 0.752, 11.783], [9.438, 1.522, 10.312], [9.471, 5.82, 8.129], [0.996, 1.225, 6.312], [10.416, 8.448, 5.579], [9.452, 5.306, 12.738], [2.024, 6.709, 6.236], [6.22, 2.295, 5.974], [6.49, 9.203, 6.521], [7.465, 2.416, 8.29], [5.609, 8.139, 7.376], [10.301, 7.431, 10.233], [2.268, 9.375, 6.195], [1.41, 2.53, 10.215], [5.518, 10.246, 5.786], [4.396, 5.057, 25.508], [3.075, 1.658, 21.424], [6.881, 10.306, 23.74], [8.356, 3.307, 25.127], [9.759, 6.681, 21.306], [6.923, 8.495, 18.038], [3.231, 5.016, 21.071], [1.631, 3.303, 23.742], [4.398, 8.555, 25.505], [6.878, 3.308, 23.745], [9.603, 3.315, 23.54], [4.399, 1.556, 25.505], [1.732, 1.418, 17.51], [5.766, 5.057, 24.035], [4.356, 10.308, 23.548], [6.585, 4.894, 18.292], [8.71, 4.762, 20.648], [1.631, 6.803, 23.744], [1.956, 1.551, 25.555], [9.651, 1.559, 25.494], [8.592, 1.868, 20.957], [0.517, 5.054, 24.027], [0.258, 7.092, 19.69], [7.21, 8.558, 25.556], [1.956, 5.051, 25.557], [0.386, 1.524, 21.975], [2.908, 10.311, 19.699], [5.571, 1.413, 21.901], [1.935, 1.588, 19.371], [0.52, 8.552, 24.024], [4.352, 6.809, 23.549], [5.661, 5.175, 21.948], [7.882, 7.113, 20.642], [0.603, 3.071, 19.722], [6.81, 1.312, 20.264], [4.88, 3.518, 16.26], [6.598, 8.551, 19.903], [0.521, 1.553, 24.024], [7.211, 1.556, 25.555], [6.035, 3.314, 20.276], [6.677, 1.688, 18.264], [9.727, 10.472, 21.36], [4.212, 3.283, 21.315], [1.956, 8.555, 25.555], [2.388, 8.05, 18.054], [6.88, 6.806, 23.745], [1.633, 10.304, 23.738], [5.46, 3.237, 18.069], [5.336, 6.816, 19.85], [5.433, 8.566, 21.904], [9.649, 5.059, 25.501], [10.016, 3.318, 21.31], [9.651, 8.555, 25.496], [8.357, 6.805, 25.128], [4.351, 3.312, 23.55], [9.604, 6.808, 23.539], [7.209, 5.056, 25.558], [3.102, 3.302, 25.134], [8.357, 10.305, 25.125], [5.768, 1.556, 24.033], [9.607, 10.307, 23.539], [3.103, 10.303, 25.131], [0.009, 8.599, 21.858], [6.824, 5.287, 20.253], [5.442, 10.279, 19.89], [4.15, 6.749, 21.482], [3.103, 6.802, 25.134], [5.769, 8.557, 24.033], [4.071, 10.285, 21.378], [2.893, 8.307, 21.232], [0.38, 5.098, 21.952], [1.613, 8.672, 19.656], [8.665, 7.117, 14.459], [6.412, 3.891, 13.998], [4.987, 6.796, 16.881], [8.989, 6.649, 17.244], [0.343, 10.382, 19.694], [9.166, 0.28, 17.314], [1.922, 5.16, 18.335], [3.732, 2.865, 19.167], [2.212, 2.664, 15.129], [7.968, 9.995, 20.482], [3.367, 7.899, 12.747], [4.2, 10.311, 17.071]]}, "structure_after_r2SCAN": {"cell_angstrom": [10.5, 10.5, 31.0], "elements": "O Si O O Si Si O O O O O Si O Si O Si O O Si O O O O Si Si O Si O Si O Si O O O Si Si O O Si O O O Si O Si O Si Si Si O O O Si Si O O O Si O O O O O O O Si O O O O O O O O O Hf Hf O O O O O O O O Hf O O O O O O O Hf O O O O O O Hf Hf O O O O Hf O Hf Hf O O O Hf Hf O O O O Hf O O O Hf O Hf O O O Hf Hf Hf O Hf O Hf O Hf Hf Hf Hf O O Hf O Cs Cs Cs O Cs Cs O Cs O Cs Cs", "tags": "100000110010011000101101101111001010101110010001001100001110001000001010212211122222122112221212211112211111122111121221112122222222221111221111111111111111", "positions_angstrom": [[8.422, 9.323, 9.865], [5.124, 1.172, 6.464], [5.323, 3.706, 8.802], [8.865, 1.651, 6.167], [7.66, 2.62, 6.686], [10.136, 1.412, 7.137], [7.864, 1.166, 12.48], [3.579, 0.361, 10.773], [8.237, 4.099, 6.433], [4.528, 6.225, 8.808], [0.085, 7.833, 12.617], [8.641, 9.618, 8.294], [7.549, 8.554, 5.442], [3.588, 0.979, 12.32], [3.28, 2.581, 12.068], [0.167, 6.698, 8.828], [8.772, 8.165, 7.592], [3.753, 8.69, 9.269], [2.799, 9.944, 9.699], [9.89, 0.076, 8.015], [9.835, 4.082, 10.429], [5.191, 1.054, 12.772], [0.75, 8.021, 8.032], [9.179, 6.99, 12.986], [0.2, 8.741, 11.255], [2.434, 0.303, 8.328], [7.328, 8.531, 10.814], [8.08, 7.552, 11.843], [2.357, 3.457, 11.114], [3.256, 4.386, 10.167], [5.025, 7.752, 8.852], [9.002, 6.321, 5.623], [6.244, 1.737, 10.488], [10.246, 2.674, 8.165], [9.381, 1.17, 11.881], [6.013, 2.256, 8.999], [10.024, 10.168, 11.912], [3.163, 4.462, 7.404], [10.346, 2.702, 9.747], [1.368, 4.374, 12.052], [6.472, 9.703, 11.508], [3.552, 1.296, 6.084], [1.809, 5.321, 7.102], [2.693, 0.313, 13.406], [9.44, 5.14, 6.652], [1.423, 5.681, 8.655], [2.34, 0.419, 6.718], [10.254, 4.137, 12.009], [8.935, 7.883, 5.983], [7.305, 10.165, 7.569], [1.503, 9.332, 10.498], [9.998, 2.572, 12.592], [4.047, 4.688, 8.796], [1.264, 8.144, 6.482], [5.156, 1.198, 8.102], [0.493, 4.634, 6.382], [6.265, 7.754, 9.888], [6.428, 0.785, 11.798], [9.397, 1.528, 10.306], [9.471, 5.82, 8.129], [0.996, 1.225, 6.312], [10.416, 8.448, 5.579], [9.465, 5.345, 12.688], [2.024, 6.709, 6.236], [6.22, 2.295, 5.974], [6.49, 9.203, 6.521], [7.465, 2.416, 8.29], [5.609, 8.139, 7.376], [10.314, 7.423, 10.23], [2.268, 9.375, 6.195], [1.395, 2.503, 10.199], [5.518, 10.246, 5.786], [4.676, 5.52, 25.36], [3.348, 2.092, 21.312], [7.16, 10.769, 23.593], [8.635, 3.769, 24.98], [10.003, 7.133, 21.19], [7.195, 8.961, 17.874], [3.518, 5.464, 20.954], [1.91, 3.766, 23.594], [4.678, 9.018, 25.357], [7.157, 3.77, 23.597], [9.883, 3.778, 23.392], [4.678, 2.019, 25.357], [1.969, 1.84, 17.432], [6.045, 5.52, 23.887], [4.636, 10.771, 23.4], [6.827, 5.326, 18.103], [8.962, 5.222, 20.469], [1.91, 7.266, 23.596], [2.236, 2.014, 25.407], [9.93, 2.021, 25.346], [8.813, 2.308, 20.923], [0.797, 5.516, 23.879], [0.506, 7.512, 19.566], [7.49, 9.02, 25.408], [2.235, 5.514, 25.409], [0.667, 1.977, 21.79], [3.143, 10.745, 19.596], [5.85, 1.875, 21.747], [2.128, 2.017, 19.31], [0.8, 9.015, 23.877], [4.632, 7.271, 23.402], [5.963, 5.646, 21.792], [8.15, 7.572, 20.452], [0.805, 3.525, 19.571], [7.077, 1.767, 20.126], [5.1, 3.879, 16.169], [6.86, 9.011, 19.757], [0.8, 2.015, 23.876], [7.491, 2.018, 25.407], [6.287, 3.774, 20.123], [6.949, 2.177, 18.093], [9.956, 10.949, 21.253], [4.482, 3.719, 21.215], [2.236, 9.017, 25.408], [2.434, 8.601, 17.833], [7.159, 7.269, 23.598], [1.913, 10.766, 23.591], [5.659, 3.679, 17.996], [5.602, 7.27, 19.671], [5.722, 9.027, 21.729], [9.929, 5.521, 25.353], [10.245, 3.784, 21.184], [9.93, 9.018, 25.348], [8.636, 7.267, 24.981], [4.63, 3.774, 23.402], [9.883, 7.27, 23.392], [7.488, 5.519, 25.41], [3.381, 3.765, 24.986], [8.637, 10.767, 24.978], [6.048, 2.018, 23.886], [9.886, 10.77, 23.392], [3.383, 10.765, 24.983], [0.296, 9.066, 21.674], [7.073, 5.748, 20.092], [5.702, 10.747, 19.733], [4.444, 7.195, 21.349], [3.382, 7.265, 24.986], [6.048, 9.019, 23.885], [4.34, 10.731, 21.246], [3.167, 8.705, 21.047], [0.628, 5.549, 21.793], [1.806, 9.136, 19.559], [8.679, 7.096, 14.453], [7.481, 3.91, 14.829], [5.445, 7.25, 16.536], [9.24, 6.982, 17.339], [0.575, 10.845, 19.566], [9.405, 0.599, 17.278], [2.244, 5.596, 18.322], [3.953, 3.292, 19.083], [2.545, 3.094, 15.117], [8.247, 10.475, 20.245], [1.991, 8.532, 14.914], [4.506, 10.795, 17.059]]}, "run_times": ["melt and quench of 2 cells with the learned potential PET-MAD, 64 runs (156 atoms): 2,062 to 5,764 s each on 4 vCPUs (AMD EPYC, Intel Xeon).", "r²SCAN relaxation, 125 runs (156 atoms): 145 to 1,074 s each on 16 vCPUs (AMD EPYC, Intel Xeon).", "HSE06 single point, 4 runs (156 atoms): 440 to 993 s each on 16 vCPUs (AMD EPYC, Intel Xeon)."]}